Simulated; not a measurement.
{"material": "amorphous SiO₂/largely crystalline HfO₂ with an oxide layer of 50% Ge and 50% La", "family": "dipole layers between amorphous silica and largely crystalline hafnia", "design": {"dopant": "Ge", "codopant": "La", "share": 50}, "added_cations_1e14_per_cm2": {"Ge": 3.63, "La": 3.63}, "method": "Learned potentials made this structure. NEP89 quenched the two films, and PET-MAD relaxed them, and then, with every mass set to 25 u, melted the middle of the stack at 5000 K, held it at 3200 K for 4.5 ps, cooled it to 1400 K in 9 ps and then to 100 K, and relaxed it. r²SCAN at 500 eV (PAW, Γ point, dipole correction) then relaxed it for up to 12 steps, towards 0.12 eV/Å. Atoms tagged 0 stayed where the potentials put them, and those tagged 2 moved as one body. The undoped stacks' and crystalline oxides' values were calculated beforehand in the DFT code, with the same PAW files. A threshold shift is the vacuum step of a blank, which is the same stack with a layer of HfO₂, less this stack's.", "check_against_measurements": "This method missed its check: for six elements, differences between mean shifts were 0.32 V off, where 0.25 was allowed and predicting no change gives 0.44. That supports a large change's direction, and not its size. The other quantities are unchecked. No measured shift was compared for Ge.", "limits": "There is no silicon channel, gate metal or fixed charge, and the layer was put at the interface by hand. The potentials have no explicit long-range electrostatics. PET-MAD's energies favour large dipoles more than r²SCAN's do, so it probably exaggerates differences between layers. The slab's free faces can set its gap. The melt's height is fixed by an assumed volume for each oxide, which the added thickness mostly repeats.", "note": "This is one small glass. Its step scatters from glass to glass by 0.6 to 1.2 V, depending on the layer, so only the mean of many is a prediction. A state's shares are as the DFT code divides it among the atoms, and another division would give other shares.", "zero_of_the_shifts": "The blank only adds HfO₂ to HfO₂, which should shift nothing, yet its vacuum step lies 0.26 ± 0.05 V from that of the stack with no layer, for an unknown cause. So the zero of these shifts is unsure by about that much, and those from the blank were mostly more negative than the measured ones.", "threshold_shift_of_all_cells_V": {"mean": -0.325, "standard_error": 0.071, "cells": 128, "mean_from_the_stack_with_no_layer": -0.06}, "r2SCAN": {"vacuum_step_hafnia_less_silica_eV": -1.798, "slab_gap_eV": 3.88, "highest_filled_state_shares": {"O": 0.92, "Si": 0.03, "Hf": 0.0, "Ge": 0.0, "La": 0.05}, "lowest_empty_state_shares": {"O": 0.59, "Si": 0.01, "Hf": 0.16, "Ge": 0.23, "La": 0.01}, "threshold_shift_V": 0.103, "largest_force_left_eV_per_angstrom": 0.058, "dopants": {"Ge": {"effective_coordination_number": 3.92, "oxygen_bond_angstrom": 1.758, "share_of_its_oxygens_on_Si": 0.15, "share_of_its_oxygens_on_Hf": 0.62}, "La": {"effective_coordination_number": 5.67, "oxygen_bond_angstrom": 2.425, "share_of_its_oxygens_on_Si": 0.4, "share_of_its_oxygens_on_Hf": 0.6}}, "Si_O_Si_bridges": 43, "oxygens_on_one_Si": 10, "O_O_bonds": 0}, "structure_from_the_learned_potentials": {"cell_angstrom": [10.5, 10.5, 30.0], "elements": "O O O O O Si Si O O O O O O O Si O O Si O O O Si Si Si Si O O Si O O O Si O Si O O O O O O O Si O O O Si O Si O O Si Si O O Si O Si O O Si Si O O O Si O Si O O Si O Si O O O O Hf Hf O Hf Hf O O O O O O O O Hf O O Hf Hf O Hf O Hf Hf O O O Hf O Hf Hf O Hf O Hf O O O O Hf O Hf Hf O Hf O Hf O Hf O O O O O O O O O O O O O O O Hf Hf Hf O O O O Ge O O Ge La La O O O O O Ge O O La O O La Ge O", "tags": "0001000011000001111000010111010011111001001001101011111011010011100111102112122122111112222121222111112112221121221212221112111222121122212121121111111111111111111111", "positions_angstrom": [[8.595, 2.858, 5.488], [7.49, 2.323, 7.799], [4.572, 2.184, 8.083], [1.018, 0.368, 14.863], [8.938, 7.068, 8.74], [7.246, 3.088, 6.39], [4.482, 1.883, 6.494], [7.182, 4.684, 6.672], [7.624, 3.23, 12.154], [4.838, 0.131, 9.658], [0.291, 10.341, 8.153], [3.583, 8.041, 6.037], [9.866, 8.601, 6.447], [5.073, 6.066, 6.601], [10.054, 2.414, 6.091], [9.992, 4.49, 11.86], [1.743, 5.622, 12.32], [4.822, 1.732, 9.604], [3.686, 2.339, 10.594], [5.875, 2.416, 5.81], [7.478, 7.368, 6.638], [3.532, 6.531, 6.641], [8.811, 2.454, 8.721], [2.242, 0.423, 15.928], [6.568, 6.095, 7.175], [8.793, 3.685, 9.715], [2.295, 10.329, 10.476], [3.728, 2.432, 12.226], [2.935, 6.519, 8.161], [3.365, 5.06, 10.289], [10.207, 0.818, 5.753], [3.209, 9.513, 6.624], [3.71, 3.989, 12.685], [9.119, 8.379, 11.458], [2.556, 8.464, 12.886], [5.242, 7.978, 18.876], [9.015, 1.141, 9.643], [2.65, 5.409, 5.827], [6.499, 6.269, 8.796], [6.248, 2.2, 10.247], [4.184, 0.282, 6.249], [2.167, 3.931, 6.368], [0.917, 5.672, 9.832], [8.343, 9.506, 8.266], [10.048, 2.59, 7.701], [7.698, 6.716, 9.791], [6.9, 3.024, 16.527], [9.527, 10.202, 9.163], [7.795, 5.592, 10.938], [0.786, 3.398, 5.664], [3.301, 5.311, 11.9], [3.975, 8.086, 12.276], [9.968, 9.364, 10.465], [4.114, 8.425, 10.685], [0.438, 5.76, 11.386], [2.064, 4.099, 8.002], [3.537, 9.658, 9.767], [9.682, 2.25, 16.183], [1.741, 9.798, 6.029], [8.513, 4.185, 11.213], [8.673, 8.107, 7.471], [3.147, 9.31, 8.226], [10.099, 7.109, 11.686], [7.58, 8.113, 18.071], [8.573, 0.29, 13.177], [3.262, 2.797, 5.963], [2.335, 5.307, 9.073], [7.693, 8.034, 10.77], [7.376, 0.607, 12.129], [6.607, 1.981, 11.821], [9.069, 9.221, 12.827], [0.245, 10.005, 6.563], [4.056, 2.74, 24.445], [5.074, 2.786, 20.894], [0.878, 4.8, 18.336], [1.614, 2.74, 24.505], [9.106, 1.03, 20.385], [2.764, 4.489, 24.08], [9.264, 7.989, 22.491], [1.434, 6.71, 18.89], [0.175, 6.238, 22.981], [9.305, 9.744, 24.441], [5.346, 6.236, 20.755], [3.448, 5.895, 18.066], [3.87, 7.351, 15.492], [4.971, 9.781, 20.74], [2.19, 0.728, 20.108], [9.304, 2.743, 24.444], [6.863, 2.741, 24.498], [2.763, 0.989, 24.079], [6.544, 0.992, 22.68], [8.023, 6.38, 20.096], [8.01, 4.491, 24.072], [4.112, 4.506, 20.207], [1.614, 9.737, 24.504], [0.177, 2.741, 22.975], [9.266, 0.997, 22.487], [1.096, 9.983, 19.109], [4.002, 1.148, 20.37], [8.811, 7.307, 15.735], [5.804, 4.405, 18.908], [10.396, 9.764, 20.898], [2.763, 7.988, 24.081], [7.816, 9.705, 20.313], [2.46, 3.802, 17.194], [5.425, 6.241, 22.971], [6.54, 4.492, 22.681], [8.01, 7.99, 24.073], [2.471, 8.465, 19.38], [6.465, 2.401, 18.33], [4.016, 0.992, 22.493], [10.392, 8.235, 18.815], [6.864, 6.242, 24.497], [4.057, 9.744, 24.451], [9.198, 8.031, 20.37], [4.015, 7.995, 22.494], [3.966, 7.82, 20.444], [8.013, 0.992, 24.071], [1.292, 0.99, 22.689], [0.179, 9.739, 22.974], [0.102, 6.463, 20.682], [10.25, 5.763, 16.337], [3.206, 3.166, 19.062], [5.426, 2.741, 22.972], [7.419, 0.563, 17.864], [3.654, 10.229, 15.446], [10.369, 2.542, 20.872], [1.29, 4.492, 22.694], [1.616, 6.238, 24.512], [4.059, 6.241, 24.448], [10.046, 0.708, 18.696], [6.864, 9.742, 24.499], [5.102, 0.911, 18.695], [2.802, 6.096, 20.466], [9.261, 4.497, 22.488], [4.012, 4.495, 22.491], [9.305, 6.24, 24.452], [7.872, 2.514, 19.711], [1.292, 7.985, 22.692], [6.394, 9.727, 18.928], [5.425, 9.742, 22.975], [6.458, 6.317, 18.963], [8.153, 0.266, 14.7], [6.541, 7.992, 22.682], [5.224, 1.928, 12.667], [6.148, 6.253, 16.791], [7.263, 7.649, 16.365], [1.194, 4.5, 15.727], [9.155, 4.516, 14.877], [4.626, 8.863, 14.977], [9.434, 10.459, 16.47], [0.551, 2.831, 14.179], [1.628, 10.162, 17.213], [5.081, 8.796, 13.294], [2.428, 2.013, 16.3], [4.281, 6.485, 12.355], [6.161, 8.929, 15.884], [4.33, 6.032, 16.514], [9.833, 1.26, 12.859], [4.026, 4.4, 16.067], [1.242, 10.213, 12.414], [1.058, 7.043, 16.941], [8.808, 4.801, 17.504], [9.528, 4.4, 19.907], [8.508, 3.544, 16.181], [2.448, 1.759, 12.906]]}, "structure_after_r2SCAN": {"cell_angstrom": [10.5, 10.5, 30.0], "elements": "O O O O O Si Si O O O O O O O Si O O Si O O O Si Si Si Si O O Si O O O Si O Si O O O O O O O Si O O O Si O Si O O Si Si O O Si O Si O O Si Si O O O Si O Si O O Si O Si O O O O Hf Hf O Hf Hf O O O O O O O O Hf O O Hf Hf O Hf O Hf Hf O O O Hf O Hf Hf O Hf O Hf O O O O Hf O Hf Hf O Hf O Hf O Hf O O O O O O O O O O O O O O O Hf Hf Hf O O O O Ge O O Ge La La O O O O O Ge O O La O O La Ge O", "tags": "0001000011000001111000010111010011111001001001101011111011010011100111102112122122111112222121222111112112221121221212221112111222121122212121121111111111111111111111", "positions_angstrom": [[8.595, 2.858, 5.488], [7.49, 2.323, 7.799], [4.572, 2.184, 8.083], [1.25, 0.379, 14.946], [8.938, 7.068, 8.74], [7.246, 3.088, 6.39], [4.482, 1.883, 6.494], [7.182, 4.684, 6.672], [7.672, 3.254, 12.143], [4.869, 0.099, 9.639], [0.291, 10.341, 8.153], [3.583, 8.041, 6.037], [9.866, 8.601, 6.447], [5.073, 6.066, 6.601], [10.054, 2.414, 6.091], [10.029, 4.512, 11.825], [1.765, 5.67, 12.31], [4.881, 1.7, 9.595], [3.764, 2.321, 10.598], [5.875, 2.416, 5.81], [7.478, 7.368, 6.638], [3.532, 6.531, 6.641], [8.811, 2.454, 8.721], [2.54, 0.455, 15.936], [6.568, 6.095, 7.175], [8.801, 3.7, 9.698], [2.338, 10.313, 10.499], [3.802, 2.412, 12.224], [2.935, 6.519, 8.161], [3.361, 5.026, 10.284], [10.207, 0.818, 5.753], [3.209, 9.513, 6.624], [3.648, 3.963, 12.689], [9.133, 8.399, 11.47], [2.659, 8.442, 12.925], [5.695, 8.074, 18.944], [9.016, 1.142, 9.646], [2.65, 5.409, 5.827], [6.499, 6.269, 8.796], [6.317, 2.116, 10.266], [4.184, 0.282, 6.249], [2.167, 3.931, 6.368], [0.929, 5.713, 9.821], [8.343, 9.506, 8.266], [10.048, 2.59, 7.701], [7.7, 6.728, 9.791], [7.262, 3.148, 16.668], [9.527, 10.202, 9.163], [7.815, 5.606, 10.936], [0.786, 3.398, 5.664], [3.31, 5.299, 11.888], [4.041, 8.052, 12.235], [9.977, 9.367, 10.46], [4.116, 8.372, 10.64], [0.457, 5.786, 11.373], [2.064, 4.099, 8.002], [3.56, 9.638, 9.757], [9.994, 2.268, 16.261], [1.741, 9.798, 6.029], [8.549, 4.205, 11.198], [8.673, 8.107, 7.471], [3.147, 9.31, 8.226], [10.123, 7.133, 11.699], [7.931, 8.33, 17.865], [8.703, 0.306, 13.285], [3.262, 2.797, 5.963], [2.335, 5.307, 9.073], [7.708, 8.045, 10.782], [7.466, 0.649, 12.286], [6.685, 1.981, 11.851], [9.136, 9.238, 12.84], [0.245, 10.005, 6.563], [4.557, 2.803, 24.524], [5.59, 2.839, 20.954], [1.477, 4.72, 18.668], [2.115, 2.802, 24.584], [9.597, 1.103, 20.448], [3.264, 4.551, 24.158], [9.765, 8.051, 22.57], [1.879, 6.709, 18.95], [0.676, 6.301, 23.06], [9.805, 9.806, 24.52], [5.857, 6.314, 20.803], [3.848, 6.048, 18.091], [4.092, 7.397, 15.461], [5.465, 9.845, 20.837], [2.677, 0.811, 20.134], [9.805, 2.806, 24.522], [7.363, 2.803, 24.577], [3.263, 1.051, 24.157], [7.044, 1.054, 22.759], [8.523, 6.554, 19.954], [8.51, 4.553, 24.151], [4.614, 4.567, 20.267], [2.115, 9.8, 24.583], [0.678, 2.803, 23.054], [9.767, 1.06, 22.566], [1.59, 10.034, 19.159], [4.481, 1.202, 20.45], [9.025, 7.385, 15.563], [6.294, 4.522, 18.97], [10.916, 9.845, 20.98], [3.264, 8.05, 24.16], [8.328, 9.749, 20.35], [2.791, 3.827, 17.256], [5.926, 6.304, 23.05], [7.04, 4.554, 22.76], [8.511, 8.052, 24.152], [2.906, 8.485, 19.482], [6.872, 2.487, 18.467], [4.517, 1.054, 22.572], [10.854, 8.32, 18.887], [7.364, 6.304, 24.575], [4.557, 9.806, 24.529], [9.724, 8.11, 20.467], [4.515, 8.057, 22.573], [4.434, 7.873, 20.518], [8.514, 1.054, 24.149], [1.792, 1.052, 22.768], [0.679, 9.801, 23.053], [0.576, 6.522, 20.78], [10.467, 5.908, 16.109], [3.813, 3.218, 19.057], [5.926, 2.803, 23.051], [7.873, 0.69, 17.971], [3.916, 10.313, 15.324], [10.847, 2.607, 20.953], [1.79, 4.554, 22.772], [2.117, 6.301, 24.59], [4.56, 6.304, 24.526], [10.524, 0.756, 18.768], [7.365, 9.804, 24.578], [5.561, 0.941, 18.782], [3.316, 6.14, 20.542], [9.762, 4.559, 22.567], [4.513, 4.557, 22.57], [9.805, 6.302, 24.531], [8.348, 2.591, 19.792], [1.792, 8.047, 22.771], [6.872, 9.808, 18.996], [5.926, 9.804, 23.054], [6.895, 6.43, 18.932], [8.404, 0.219, 14.838], [7.042, 8.054, 22.761], [5.301, 1.98, 12.692], [6.452, 6.373, 16.768], [7.494, 7.787, 16.226], [1.423, 4.496, 15.853], [9.407, 4.48, 14.825], [4.81, 8.897, 14.859], [9.771, 10.458, 16.58], [0.828, 2.807, 14.256], [2.063, 10.14, 17.244], [5.201, 8.779, 13.164], [2.716, 2.041, 16.329], [4.328, 6.446, 12.326], [6.367, 8.993, 15.694], [4.634, 6.12, 16.502], [9.968, 1.266, 12.958], [4.294, 4.486, 16.082], [1.309, 10.172, 12.439], [1.293, 6.933, 17.038], [9.31, 4.913, 17.461], [10.004, 4.469, 19.972], [8.867, 3.588, 16.234], [2.57, 1.669, 12.914]]}, "run_times": ["melt and quench of 2 cells with the learned potential PET-MAD, 64 runs (166 atoms): 2,904 to 7,029 s each on 4 vCPUs (AMD EPYC, Intel Xeon).", "r²SCAN relaxation, 128 runs (166 atoms): 100 to 1,535 s each on 16 vCPUs (AMD EPYC, Intel Xeon).", "HSE06 single point, 4 runs (166 atoms): 404 to 807 s each on 16 vCPUs (AMD EPYC, Intel Xeon)."]}